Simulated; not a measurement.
{"material": "C2/m CuAl(001) on Im-3m V(100)", "family": "joints between two conductors", "design": {"substrate": "V", "film": "CuAl", "fit": 1}, "method": "One abrupt interface between two stoichiometric slabs in vacuum, at 0 K, with the film strained to the substrate. Indices are on the axes of each space group's standard setting. Each crystal was relaxed beforehand in r²SCAN+rVV10 in VASP. The learned potential PET-MAD ranked its faces and endings, and with D3 chose the arrangement, and but for magnetic metals and some other magnets set the film's thinning and inner displacements and each slab's far face, which DFT holds as they are. r²SCAN+rVV10 in our DFT code (PAW, 480 eV, dipole correction) relaxed up to 6 Å on each side of the interface, and the same atoms of each slab alone, for up to three pairs of endings. The values are those of the pair with the highest work of separation less the cost of its two cuts, which is the potential's less what the bare slabs gain in DFT.", "check_against_measurements": {"summary": "The works were compared with published values for 30 pairs. The 6 pairs of solid elements, whose values rest on estimated surface energies, were 0.27 J/m² off (root mean square), but the 24 of a metal on a carbide, nitride or boride, mostly measured as liquid drops and then raised by 28% (the median by which the solid metals' calculated surface energies exceed their liquids' measured surface tensions), were 1.3 J/m² too high on average, and their differences hardly beat predicting none (1.15 against 1.26 J/m²). The work functions of 41 faces, nearly all of elements, were 0.31 eV off, and 0.11 eV too low on average. Works between other compounds, and the distance, are unchecked. About a fifth of the library was added after this comparison: most of its magnets, ordered alloys and semimetals, every crystal of over 24 atoms, and those with Pr, Nd or a noble gas.", "properties": {"work of separation": {"bar": "missed, with an error in a change of 1.18 J/m², against a bar of 0.45 and 1.44 for predicting no change", "least_change_taken_as_resolved": "1.45 J/m²"}, "contact potential": {"bar": "missed, with an error in a change of 0.41 eV, against a bar of 0.30 and 0.82 for predicting no change", "least_change_taken_as_resolved": "0.45 eV"}}}, "warnings": ["V is taken to have no magnetic order, and so has no spin here, whether or not r²SCAN would give it a moment.", "Nothing tests how far the two crystals would react in time, or whether this interface could be grown. Other faces, endings or oxygen contents can give very different values."], "caution": "Some of these results are doubtful; see the notes after them.", "substrate": {"formula": "V", "space_group": "Im-3m", "lattice_lengths_A": [2.979, 2.979, 2.979], "face": "(100)", "cells_in_the_ending": 1, "outer_planes_before_relaxing": "V, V at 1.5 Å, V at 3.0 Å", "bare_work_function_eV": 3.82}, "film": {"formula": "CuAl", "space_group": "C2/m", "lattice_lengths_A": [11.932, 4.062, 6.834], "face": "(001)", "cells_in_the_ending": 1, "outer_planes_before_relaxing": "Cu₂, Al₂ at 1.4 Å, Al at 1.7 Å, Cu₂ at 3.0 Å", "on_the_relaxed_bare_face": "each element's outermost atom lies at a depth of 0.0 Å for Cu and 1.2 Å for Al", "note": "The lattice lengths are the unstrained crystal's, and the bare levels the strained film's.", "bare_work_function_eV": 4.43}, "fit": "3 cells of CuAl(001) on 8 of V(100), with [130] along [01-1], in 71.0 Å² and 154 atoms; the film is strained by −0.1% and −2.2% in the plane and +0.9% along its normal", "values": {"work_of_separation_J_per_m2": 3.72, "shortest_distance_across_A": 2.44, "contact_potential_eV": 0.61}, "standard_errors": {}, "definitions": {"work_of_separation_J_per_m2": "The energy to part the interface into two relaxed slabs, with the film still strained.", "shortest_distance_across_A": "The shortest distance between an atom of the substrate and one of the film.", "contact_potential_eV": "The film's work function less the substrate's, on the bare faces that join."}, "search": ["the learned potential PET-MAD, with D3's dispersion, relaxed 30 placings of 3 pairs of endings, and has a work of separation of 4.29 J/m² for this one", "CuAl ends, before relaxing and in one cell of its face, in Cu₂, Al₂ at 1.4 Å, Al at 1.7 Å, Cu₂ at 3.0 Å"], "other_endings": ["in the same DFT with CuAl ending in Cu₂, CuAl₂ at 1.3 Å, Cu₂ at 2.7 Å, which ranks 0.38 J/m² behind: contact potential +0.99 eV and work of separation 3.46 J/m², with a bare work function of 4.81 eV for CuAl and Cu–V nearest across (its joined cell's furthest atom, of Cu, moved 1.39 Å; less sure, for a rearranged joined cell)", "in the same DFT with CuAl ending in CuAl₂, Cu₂ at 1.3 Å, Al₂ at 2.7 Å, which ranks 0.42 J/m² behind: contact potential +0.09 eV and work of separation 3.31 J/m², with a bare work function of 3.91 eV for CuAl and Al–V nearest across (its joined cell's furthest atom, of Al, moved 2.05 Å; less sure, for a rearranged joined cell)"], "bonding": "shortest distance across 2.44 Å (Cu–V, the film's atom first); contacts within 1.17 times their covalent radii and 0.7 Å of both atoms' shortest: Cu–V 42.3 per nm² at 2.44–3.13 Å, Al–V 22.5 per nm² at 2.59–3.16 Å", "structure": {"cell_A": [[5.958, 5.958, 0.0], [-5.958, 5.958, 0.0], [0.0, 0.0, 40.32]], "symbols": "V V V V V V V V V V V V V V V V V V V V V V V V V V V V V V V V V V V V V V V V V V V V V V V V V V V V V V V V V V V V V V V V Al Cu Al Cu Cu Al Al Al Cu Cu Al Cu Al Cu Cu Al Al Al Cu Cu Al Cu Al Cu Cu Al Al Al Cu Cu Al Cu Al Cu Cu Al Al Al Cu Cu Al Cu Al Cu Cu Al Al Al Cu Cu Al Cu Al Cu Cu Al Al Al Cu Cu Al Cu Al Cu Cu Al Al Al Cu Cu Al Cu Al Cu Cu Al Al Al Cu Cu Al Cu Al Cu Cu Al Al Al Cu Cu", "substrate_atoms": 64, "positions_from_the_learned_potential_A": [[-1.49, 4.46, 6.67], [-2.98, 5.95, 8.0], [-1.49, 4.47, 9.5], [2.98, 8.94, 11.03], [-1.48, 4.47, 12.47], [2.98, 8.94, 13.93], [-1.45, 4.43, 15.47], [-2.92, 2.94, 16.67], [-1.49, 7.44, 6.67], [-2.98, 8.93, 8.0], [-1.49, 7.44, 9.5], [-2.98, 5.96, 11.03], [-1.48, 7.45, 12.46], [-2.98, 5.96, 13.98], [-1.44, 7.49, 15.43], [-2.71, 5.97, 16.82], [-4.47, 7.44, 6.67], [-0.0, 2.97, 8.0], [-4.47, 7.44, 9.5], [-0.0, 11.91, 11.03], [1.48, 1.48, 12.48], [-0.0, 0.0, 14.05], [-4.44, 7.39, 15.49], [5.94, 5.96, 17.23], [1.49, 4.46, 6.67], [-0.0, 5.95, 8.0], [1.49, 4.47, 9.5], [-0.0, 2.98, 11.03], [1.49, 4.48, 12.49], [0.01, 2.95, 13.98], [1.47, 4.45, 15.5], [-0.07, 2.69, 16.86], [1.49, 7.44, 6.67], [-0.0, 8.93, 8.0], [1.49, 7.44, 9.5], [-0.0, 5.96, 11.03], [1.49, 7.44, 12.47], [0.0, 5.96, 14.01], [1.46, 7.48, 15.46], [-0.03, 5.97, 16.92], [1.49, 10.42, 6.67], [-0.0, 11.91, 8.0], [1.49, 10.42, 9.5], [-0.0, 8.94, 11.03], [1.48, 10.44, 12.48], [0.01, 8.97, 13.98], [-4.45, 4.53, 15.5], [-0.05, 9.19, 16.85], [-1.49, 10.42, 6.67], [2.98, 5.95, 8.0], [-1.49, 10.42, 9.5], [-2.98, 8.94, 11.03], [4.48, 4.48, 12.48], [2.98, 2.99, 13.94], [4.45, 4.54, 15.52], [-2.89, 8.95, 16.67], [4.47, 7.44, 6.67], [2.98, 8.93, 8.0], [4.47, 7.44, 9.5], [2.98, 5.96, 11.03], [4.48, 7.44, 12.48], [2.97, 5.96, 14.0], [4.44, 7.38, 15.5], [2.76, 6.01, 16.92], [1.94, 8.13, 33.65], [0.52, 6.14, 33.62], [5.09, 6.14, 33.51], [2.73, 6.14, 32.47], [-1.68, 2.17, 32.4], [0.43, 6.14, 31.12], [2.43, 8.13, 30.88], [4.41, 6.14, 30.62], [0.56, 8.13, 29.41], [2.16, 6.14, 29.36], [-0.15, 2.17, 28.1], [4.36, 6.14, 28.08], [2.92, 8.13, 28.05], [0.6, 8.12, 26.79], [2.22, 6.15, 26.71], [4.32, 6.13, 25.48], [0.35, 6.14, 25.25], [2.35, 8.14, 25.01], [-1.52, 2.16, 23.78], [0.1, 0.19, 23.69], [3.66, 6.13, 22.65], [2.25, 8.14, 22.47], [0.77, 6.14, 22.32], [-1.58, 2.09, 21.19], [-0.08, 0.16, 21.08], [2.41, 8.86, 20.1], [2.93, 5.97, 20.06], [0.19, 6.19, 19.58], [1.4, 7.74, 18.26], [4.03, 7.53, 18.5], [1.94, 4.16, 33.65], [0.52, 2.17, 33.62], [-0.87, 8.13, 33.51], [-3.23, 8.13, 32.47], [-1.68, 10.11, 32.4], [0.43, 2.17, 31.12], [2.43, 4.16, 30.88], [-1.55, 8.13, 30.62], [0.56, 4.16, 29.41], [2.16, 2.17, 29.36], [-0.15, 10.12, 28.1], [-1.6, 8.13, 28.08], [2.92, 4.16, 28.05], [0.6, 4.15, 26.79], [-3.73, 8.14, 26.71], [-1.64, 8.11, 25.48], [0.35, 2.17, 25.25], [2.35, 4.17, 25.01], [-1.52, 10.11, 23.78], [0.1, 8.14, 23.69], [-2.26, 8.13, 22.6], [2.22, 4.14, 22.33], [0.77, 2.17, 22.32], [-1.55, 10.15, 21.25], [-0.01, 8.14, 21.06], [1.39, 4.22, 18.32], [-3.07, 8.7, 20.08], [0.15, 2.09, 19.54], [-4.03, 7.47, 18.19], [3.98, 4.46, 18.42], [-4.02, 6.14, 33.65], [0.52, 10.12, 33.62], [-0.87, 4.16, 33.51], [-3.23, 4.16, 32.47], [-1.68, 6.14, 32.4], [0.43, 10.11, 31.12], [-3.53, 6.14, 30.88], [-1.55, 4.16, 30.62], [-5.4, 6.14, 29.41], [-3.8, 4.16, 29.36], [-0.15, 6.14, 28.1], [-1.6, 4.16, 28.08], [-3.04, 6.14, 28.05], [-5.35, 6.14, 26.79], [-3.73, 4.17, 26.71], [-1.64, 4.14, 25.48], [0.35, 10.12, 25.25], [-3.61, 6.16, 25.01], [-1.52, 6.13, 23.78], [0.1, 4.16, 23.69], [-2.23, 4.16, 22.4], [-3.71, 6.14, 22.48], [0.8, 10.12, 22.32], [-1.58, 6.21, 21.18], [0.0, 4.15, 20.97], [-3.74, 5.92, 20.01], [-1.45, 4.28, 18.57], [0.06, 10.01, 19.48], [-4.02, 4.42, 18.2], [-1.43, 7.68, 18.43]], "relaxed_positions_A": [[-1.49, 4.46, 6.67], [-2.98, 5.95, 8.0], [-1.49, 4.47, 9.5], [2.98, 8.94, 11.03], [-1.49, 4.47, 12.46], [2.97, 8.93, 13.95], [-1.43, 4.44, 15.43], [-2.91, 2.99, 16.64], [-1.49, 7.44, 6.67], [-2.98, 8.93, 8.0], [-1.49, 7.44, 9.5], [-2.98, 5.96, 11.03], [-1.49, 7.44, 12.44], [-3.0, 5.95, 13.95], [-1.43, 7.5, 15.4], [-2.63, 5.98, 16.79], [-4.47, 7.44, 6.67], [-0.0, 2.97, 8.0], [-4.47, 7.44, 9.5], [-0.0, 11.91, 11.03], [1.47, 1.49, 12.49], [-0.0, -0.0, 14.02], [-4.44, 7.38, 15.49], [5.92, 5.95, 17.18], [1.49, 4.46, 6.67], [-0.0, 5.95, 8.0], [1.49, 4.47, 9.5], [-0.0, 2.98, 11.03], [1.49, 4.48, 12.48], [0.0, 2.97, 13.96], [1.43, 4.43, 15.51], [-0.1, 2.64, 16.84], [1.49, 7.44, 6.67], [-0.0, 8.93, 8.0], [1.49, 7.44, 9.5], [-0.0, 5.96, 11.03], [1.5, 7.43, 12.47], [0.0, 5.96, 13.98], [1.44, 7.5, 15.46], [-0.03, 6.0, 16.94], [1.49, 10.42, 6.67], [-0.0, 11.91, 8.0], [1.49, 10.42, 9.5], [-0.0, 8.94, 11.03], [1.47, 10.43, 12.48], [0.01, 8.95, 13.97], [-4.44, 4.54, 15.48], [-0.05, 9.23, 16.85], [-1.49, 10.42, 6.67], [2.98, 5.95, 8.0], [-1.49, 10.42, 9.5], [-2.98, 8.94, 11.03], [4.48, 4.47, 12.48], [2.97, 2.99, 13.95], [4.43, 4.55, 15.5], [-2.9, 8.91, 16.64], [4.47, 7.44, 6.67], [2.98, 8.93, 8.0], [4.47, 7.44, 9.5], [2.98, 5.96, 11.03], [4.48, 7.44, 12.49], [2.97, 5.96, 14.0], [4.43, 7.36, 15.48], [2.71, 6.03, 16.93], [1.95, 8.1, 33.79], [0.53, 6.12, 33.77], [5.1, 6.11, 33.66], [2.74, 6.11, 32.61], [-1.67, 2.14, 32.54], [0.44, 6.11, 31.27], [2.44, 8.1, 31.02], [4.42, 6.11, 30.76], [0.57, 8.1, 29.55], [2.17, 6.11, 29.5], [-0.14, 2.14, 28.24], [4.37, 6.11, 28.22], [2.93, 8.1, 28.2], [0.62, 8.09, 26.94], [2.23, 6.12, 26.85], [4.33, 6.1, 25.62], [0.36, 6.12, 25.39], [2.36, 8.11, 25.15], [-1.51, 2.13, 23.93], [0.11, 0.16, 23.84], [3.7, 6.11, 22.72], [2.27, 8.12, 22.59], [0.78, 6.11, 22.42], [-1.55, 2.07, 21.28], [-0.03, 0.13, 21.24], [2.44, 8.88, 20.17], [3.05, 5.96, 20.07], [0.21, 6.17, 19.61], [1.4, 7.8, 18.3], [4.0, 7.57, 18.5], [1.95, 4.13, 33.79], [0.53, 2.14, 33.77], [-0.86, 8.1, 33.66], [-3.22, 8.1, 32.61], [-1.67, 10.09, 32.54], [0.44, 2.14, 31.27], [2.44, 4.13, 31.02], [-1.54, 8.1, 30.76], [0.57, 4.13, 29.55], [2.17, 2.14, 29.5], [-0.14, 10.09, 28.24], [-1.58, 8.1, 28.22], [2.93, 4.13, 28.2], [0.62, 4.12, 26.94], [-3.72, 8.11, 26.85], [-1.63, 8.09, 25.62], [0.36, 2.14, 25.39], [2.36, 4.14, 25.15], [-1.51, 10.08, 23.93], [0.11, 8.11, 23.84], [-2.21, 8.1, 22.66], [2.25, 4.11, 22.48], [0.76, 2.15, 22.44], [-1.53, 10.13, 21.35], [0.04, 8.12, 21.14], [1.38, 4.19, 18.31], [-3.11, 8.76, 20.13], [0.14, 2.04, 19.57], [-4.02, 7.43, 18.21], [3.97, 4.43, 18.4], [-4.01, 6.12, 33.79], [0.53, 10.09, 33.77], [-0.86, 4.13, 33.66], [-3.22, 4.13, 32.61], [-1.67, 6.11, 32.54], [0.44, 10.08, 31.27], [-3.52, 6.11, 31.02], [-1.54, 4.13, 30.76], [-5.39, 6.11, 29.55], [-3.78, 4.13, 29.5], [-0.14, 6.11, 28.24], [-1.58, 4.13, 28.22], [-3.03, 6.11, 28.2], [-5.34, 6.11, 26.94], [-3.72, 4.14, 26.85], [-1.63, 4.11, 25.62], [0.36, 10.09, 25.39], [-3.6, 6.13, 25.15], [-1.51, 6.11, 23.93], [0.11, 4.14, 23.84], [-2.16, 4.13, 22.49], [-3.68, 6.11, 22.6], [0.8, 10.09, 22.45], [-1.55, 6.17, 21.26], [0.07, 4.12, 21.02], [-3.74, 5.95, 20.1], [-1.44, 4.27, 18.57], [0.05, 10.02, 19.53], [-4.0, 4.48, 18.24], [-1.41, 7.73, 18.52]], "largest_force_eV_per_A": 0.058}, "notes_on_the_results": {"warnings": ["The joined cell has rearranged, moving an atom of Cu in CuAl by 2.0 Å, and another search could end elsewhere.", "The crystals have begun to react or mix, and the values include that. These atoms have lost at least half of their shortest bonds to their own crystal, and are bonded to the other: 2 Al of CuAl (from Cu to V)."]}, "run_times": ["structure search with the learned potential PET-MAD and D3 (154 atoms): 824 s on 16 vCPUs (AMD EPYC).", "r²SCAN+rVV10 relaxation of a slab in our DFT code, 7 runs (64 to 154 atoms): 44 to 363 s each on 16 vCPUs (AMD EPYC, Intel Xeon).", "r²SCAN+rVV10 single point of a slab in our DFT code, 7 runs (64 to 154 atoms): 28 to 466 s each on 16 vCPUs (AMD EPYC)."]}